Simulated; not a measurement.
{"material": "P4/mmm BaNb₄O₆(100) on Fddd TiGe₂(111)", "family": "joints between two conductors", "design": {"substrate": "TiGe2", "film": "BaNb4O6", "fit": 1}, "method": "One abrupt interface between two stoichiometric slabs in vacuum, at 0 K, with the film strained to the substrate. Each crystal was relaxed beforehand in r²SCAN+rVV10 in VASP. The learned potential PET-MAD ranked its faces and endings, and with D3 chose the arrangement, and but for a ferromagnet set the film's thinning and inner displacements and each slab's far face, which DFT holds as they are. r²SCAN+rVV10 in our DFT code (PAW, 480 eV, dipole correction) relaxed up to 6 Å on each side of the interface, and the same atoms of each slab alone, for up to three pairs of endings. The values are those of the pair with the highest work of separation less what its two cuts cost in the potential.", "check_against_measurements": {"summary": "The works were compared with published values for 30 pairs. The 6 pairs of solid elements, whose values rest on estimated surface energies, were 0.27 J/m² off (root mean square), but the 24 of a metal on a carbide, nitride or boride, mostly measured as liquid drops and then raised by 28% (the median by which the solid metals' calculated surface energies exceed their liquids' measured surface tensions), were 1.3 J/m² too high on average, and their differences hardly beat predicting none (1.15 against 1.26 J/m²). The work functions of 41 faces, nearly all of elements, were 0.31 eV off, and 0.11 eV too low on average. Works between other compounds, and the distance, are unchecked. About a fifth of the library was added after this comparison: most of its magnets, ordered alloys and semimetals, every crystal of over 24 atoms, and those with Pr, Nd or a noble gas.", "properties": {"work of separation": {"bar": "missed, with an error in a change of 1.18 J/m², against a bar of 0.45 and 1.44 for predicting no change", "least_change_taken_as_resolved": "1.45 J/m²"}, "contact potential": {"bar": "missed, with an error in a change of 0.41 eV, against a bar of 0.30 and 0.82 for predicting no change", "least_change_taken_as_resolved": "0.45 eV"}}}, "known_limit": "Where a line on other endings gives only their values, their warnings weren't printed. Such an ending may have a field, charge in its bands, next to no gap or rearranged atoms, as about half of those in a test of junctions did.", "warnings": ["Nothing tests whether the two crystals would react, or whether this interface could be grown. Other faces, endings or oxygen contents can give very different values."], "substrate": {"formula": "TiGe2", "space_group": "Fddd", "lattice_lengths_A": [5.016, 8.589, 8.74], "face": "(111)", "cells_in_the_ending": 1, "outer_planes_before_relaxing": "Ge, Ge at 1.0 Å, Ti at 1.3 Å, Ti at 2.3 Å", "bare_work_function_eV": 4.46}, "film": {"formula": "BaNb4O6", "space_group": "P4/mmm", "lattice_lengths_A": [4.181, 4.181, 8.195], "face": "(100)", "cells_in_the_ending": 1, "outer_planes_before_relaxing": "Nb₃O₃, BaNbO₃ at 2.1 Å", "bare_work_function_eV": 3.36}, "fit": "3 cells of BaNb₄O₆(100) on 4 of TiGe₂(111), with [001] along [2-1-1], in 97.0 Å² and 171 atoms; the film is strained by −2.0% and −3.7% in the plane and +1.7% along its normal", "values": {"work_of_separation_J_per_m2": 2.1, "shortest_distance_across_A": 2.51, "contact_potential_eV": -1.1}, "standard_errors": {}, "definitions": {"work_of_separation_J_per_m2": "The energy to part the interface into two relaxed slabs, with the film still strained.", "shortest_distance_across_A": "The shortest distance between an atom of the substrate and one of the film.", "contact_potential_eV": "The film's work function less the substrate's, on the bare faces that join."}, "search": ["the learned potential PET-MAD, with D3's dispersion, relaxed 32 placings of 2 pairs of endings, and has a work of separation of 2.16 J/m² for this one", "TiGe₂ ends, before relaxing and in one cell of its face, in Ge, Ge at 1.0 Å, Ti at 1.3 Å, Ti at 2.3 Å", "BaNb₄O₆ ends, before relaxing and in one cell of its face, in Nb₃O₃, BaNbO₃ at 2.1 Å"], "other_endings": ["in the same DFT with BaNb₄O₆ ending in BaNbO₃, Nb₃O₃ at 2.1 Å, which ranks 1.30 J/m² behind: contact potential −2.52 eV and work of separation 0.80 J/m²"], "bonding": "shortest distance across 2.51 Å (O–Ti, the film's atom first); contacts within 1.17 times their covalent radii and 0.7 Å of both atoms' shortest: O–Ti 1.0 per nm² at 2.51 Å, Nb–Ge 19.6 per nm² at 2.60–3.19 Å, Nb–Ti 3.1 per nm² at 3.16–3.32 Å", "structure": {"cell_A": [[6.238, 4.877, 0.0], [-7.417, 9.754, 0.0], [0.0, 0.0, 38.4]], "symbols": "Ge Ge Ti Ti Ge Ge Ge Ge Ti Ti Ge Ge Ge Ge Ti Ti Ge Ge Ge Ge Ti Ti Ge Ge Ge Ge Ti Ti Ge Ge Ge Ge Ti Ti Ge Ge Ge Ge Ti Ti Ge Ge Ge Ge Ti Ti Ge Ge Ge Ge Ti Ti Ge Ge Ge Ge Ti Ti Ge Ge Ge Ge Ti Ti Ge Ge Ge Ge Ti Ti Ge Ge Ba Nb O O O Nb Nb Nb O O O Ba Nb O O O Nb Nb Nb O O O Ba Nb O O O Nb Nb Nb O O O Ba Nb O O O Nb Nb Nb O O O Ba Nb O O O Nb Nb Nb O O O Ba Nb O O O Nb Nb Nb O O O Ba Nb O O O Nb Nb Nb O O O Ba Nb O O O Nb Nb Nb O O O Ba Nb O O O Nb Nb Nb O O O", "substrate_atoms": 72, "positions_from_the_learned_potential_A": [[-2.41, 7.51, 7.47], [-0.98, 5.35, 8.11], [0.14, 7.7, 8.53], [-2.32, 9.71, 9.42], [-2.32, 7.08, 9.91], [0.13, 9.08, 10.72], [0.16, 6.47, 11.07], [-2.36, 8.44, 12.08], [-2.37, 5.82, 12.36], [0.11, 7.77, 13.33], [0.05, 5.17, 13.63], [-2.48, 7.09, 14.56], [-1.18, 9.33, 14.98], [-0.01, 6.5, 15.81], [1.27, 8.71, 16.09], [-2.54, 5.75, 16.97], [-1.5, 8.02, 17.67], [-0.24, 5.71, 18.2], [-1.15, 12.39, 7.47], [0.29, 10.23, 8.11], [-4.84, 7.7, 8.53], [-7.29, 9.71, 9.42], [-1.06, 11.96, 9.91], [-4.84, 9.08, 10.72], [-4.82, 6.47, 11.07], [-1.09, 13.32, 12.08], [-1.1, 10.7, 12.36], [-4.91, 7.8, 13.36], [1.29, 10.1, 13.68], [-1.16, 11.99, 14.73], [-6.09, 9.32, 15.29], [1.25, 11.35, 15.98], [-3.61, 8.71, 16.18], [-1.12, 10.56, 17.24], [-0.4, 12.75, 18.3], [1.77, 9.69, 18.4], [1.3, 2.63, 7.47], [-4.68, 10.23, 8.11], [-3.57, 12.58, 8.53], [1.39, 4.83, 9.42], [1.39, 2.21, 9.91], [3.84, 4.21, 10.72], [-3.55, 11.34, 11.07], [1.35, 3.56, 12.08], [-6.08, 10.7, 12.36], [-3.61, 12.64, 13.38], [-3.67, 10.06, 13.72], [1.27, 2.22, 14.63], [2.59, 4.4, 15.13], [-3.63, 11.42, 15.97], [-2.35, 13.65, 16.41], [-6.28, 10.62, 17.8], [1.99, 3.36, 17.88], [-3.57, 10.39, 18.23], [2.56, 7.51, 7.47], [4.0, 5.35, 8.11], [-1.13, 2.83, 8.53], [-3.58, 4.83, 9.42], [2.65, 7.08, 9.91], [-1.13, 4.21, 10.72], [-1.11, 1.59, 11.07], [2.62, 8.44, 12.08], [2.61, 5.82, 12.36], [-1.15, 2.86, 13.32], [5.0, 5.15, 13.69], [2.54, 7.02, 14.61], [-2.47, 4.45, 14.8], [-1.03, 1.55, 15.97], [-0.05, 3.91, 16.17], [2.32, 5.83, 17.2], [3.72, 8.06, 17.27], [4.6, 5.81, 18.45], [2.57, 2.07, 30.85], [4.45, 6.14, 30.82], [5.68, 4.51, 30.93], [-0.15, 2.52, 30.87], [2.81, 4.86, 30.87], [5.68, 4.5, 28.86], [-0.26, 2.45, 28.83], [2.91, 4.94, 28.83], [1.33, 3.69, 28.86], [1.09, 0.91, 28.75], [4.03, 3.23, 28.75], [2.57, 2.07, 26.65], [4.45, 6.13, 26.61], [5.68, 4.51, 26.66], [-0.15, 2.52, 26.65], [2.81, 4.86, 26.65], [5.68, 4.52, 24.52], [-0.24, 2.46, 24.51], [2.9, 4.93, 24.52], [1.33, 3.69, 24.54], [1.09, 0.91, 24.54], [4.04, 3.23, 24.53], [2.55, 2.08, 22.4], [4.41, 6.17, 22.39], [5.7, 4.52, 22.39], [-0.15, 2.47, 22.36], [2.82, 4.88, 22.41], [-1.69, 14.19, 20.31], [-0.24, 2.5, 20.22], [2.84, 4.86, 20.22], [1.25, 3.76, 20.54], [1.13, 0.94, 20.13], [4.02, 3.2, 20.4], [0.09, 5.32, 30.85], [1.97, 9.39, 30.82], [3.21, 7.76, 30.93], [-2.62, 5.77, 30.87], [0.34, 8.12, 30.87], [3.21, 7.75, 28.86], [-2.73, 5.7, 28.83], [0.44, 8.19, 28.83], [-1.15, 6.95, 28.86], [-1.38, 4.16, 28.75], [1.56, 6.48, 28.75], [0.09, 5.32, 26.65], [1.97, 9.38, 26.61], [3.21, 7.76, 26.66], [-2.63, 5.77, 26.65], [0.34, 8.11, 26.65], [3.21, 7.76, 24.52], [-2.72, 5.7, 24.51], [0.42, 8.17, 24.56], [-1.15, 6.94, 24.58], [-1.38, 4.15, 24.52], [1.57, 6.48, 24.57], [0.11, 5.36, 22.4], [1.95, 9.31, 22.43], [3.21, 7.76, 22.39], [-2.68, 5.75, 22.42], [0.36, 8.14, 22.55], [3.17, 7.74, 19.86], [-2.71, 5.76, 20.28], [0.17, 7.99, 19.8], [-1.16, 6.94, 20.72], [-1.47, 4.1, 20.37], [1.59, 6.61, 20.44], [-2.38, 8.57, 30.85], [-0.5, 12.64, 30.82], [0.74, 11.01, 30.93], [-5.1, 9.02, 30.87], [-2.14, 11.37, 30.87], [0.74, 11.0, 28.86], [-5.2, 8.95, 28.83], [-2.03, 11.44, 28.83], [-3.62, 10.2, 28.86], [-3.86, 7.41, 28.75], [-0.91, 9.73, 28.75], [-2.38, 8.57, 26.65], [-0.5, 12.63, 26.61], [0.74, 11.01, 26.66], [-5.1, 9.02, 26.65], [-2.13, 11.36, 26.65], [0.75, 10.99, 24.53], [-5.18, 8.97, 24.54], [-2.05, 11.43, 24.54], [-3.62, 10.21, 24.57], [-3.86, 7.41, 24.53], [-0.91, 9.74, 24.57], [-2.32, 8.57, 22.44], [-0.47, 12.65, 22.39], [0.74, 10.99, 22.4], [-5.13, 9.04, 22.43], [-2.08, 11.39, 22.46], [0.7, 11.06, 20.31], [-5.09, 9.0, 20.25], [-2.09, 11.4, 20.3], [-3.58, 10.18, 20.76], [-3.83, 7.44, 20.35], [-0.86, 9.68, 20.4]], "relaxed_positions_A": [[-2.41, 7.51, 7.47], [-0.98, 5.35, 8.11], [0.14, 7.7, 8.53], [-2.32, 9.71, 9.42], [-2.32, 7.08, 9.91], [0.13, 9.08, 10.72], [0.16, 6.47, 11.07], [-2.36, 8.44, 12.08], [-2.37, 5.82, 12.36], [0.12, 7.79, 13.32], [0.08, 5.18, 13.66], [-2.46, 7.1, 14.58], [-1.17, 9.35, 14.95], [0.05, 6.56, 15.84], [1.29, 8.76, 16.18], [-2.38, 5.81, 17.0], [-1.3, 8.1, 17.68], [-0.05, 5.73, 18.22], [-1.15, 12.39, 7.47], [0.29, 10.23, 8.11], [-4.84, 7.7, 8.53], [-7.29, 9.71, 9.42], [-1.06, 11.96, 9.91], [-4.84, 9.08, 10.72], [-4.82, 6.47, 11.07], [-1.09, 13.32, 12.08], [-1.1, 10.7, 12.36], [-4.89, 7.8, 13.39], [1.3, 10.12, 13.76], [-1.15, 12.0, 14.71], [-6.07, 9.3, 15.28], [1.3, 11.38, 16.23], [-3.56, 8.72, 16.22], [-1.21, 10.66, 17.14], [-0.29, 12.68, 18.4], [2.13, 9.55, 18.53], [1.3, 2.63, 7.47], [-4.68, 10.23, 8.11], [-3.57, 12.58, 8.53], [1.39, 4.83, 9.42], [1.39, 2.21, 9.91], [3.84, 4.21, 10.72], [-3.55, 11.34, 11.07], [1.35, 3.56, 12.08], [-6.08, 10.7, 12.36], [-3.61, 12.65, 13.36], [-3.67, 10.07, 13.73], [1.3, 2.21, 14.64], [2.57, 4.45, 15.08], [-3.7, 11.47, 15.98], [-2.37, 13.65, 16.44], [-6.14, 10.58, 17.67], [2.14, 3.3, 17.84], [-3.51, 10.43, 18.26], [2.56, 7.51, 7.47], [4.0, 5.35, 8.11], [-1.13, 2.83, 8.53], [-3.58, 4.83, 9.42], [2.65, 7.08, 9.91], [-1.13, 4.21, 10.72], [-1.11, 1.59, 11.07], [2.62, 8.44, 12.08], [2.61, 5.82, 12.36], [-1.13, 2.87, 13.33], [5.03, 5.16, 13.7], [2.57, 7.08, 14.62], [-2.45, 4.49, 14.83], [-1.04, 1.56, 15.96], [-0.02, 3.92, 16.15], [2.46, 5.8, 17.24], [3.77, 8.09, 17.33], [4.81, 5.85, 18.52], [2.77, 1.99, 30.88], [4.65, 6.06, 30.86], [5.89, 4.43, 30.97], [0.05, 2.44, 30.91], [3.01, 4.79, 30.91], [5.89, 4.43, 28.9], [-0.06, 2.37, 28.86], [3.12, 4.87, 28.86], [1.53, 3.62, 28.89], [1.29, 0.83, 28.79], [4.24, 3.15, 28.79], [2.77, 1.99, 26.68], [4.65, 6.06, 26.65], [5.89, 4.43, 26.7], [0.05, 2.45, 26.69], [3.01, 4.79, 26.69], [5.89, 4.43, 24.58], [-0.05, 2.37, 24.55], [3.12, 4.86, 24.57], [1.54, 3.62, 24.61], [1.3, 0.84, 24.56], [4.24, 3.15, 24.56], [2.78, 2.01, 22.46], [4.61, 6.08, 22.37], [5.87, 4.43, 22.44], [0.07, 2.37, 22.44], [3.03, 4.81, 22.48], [-1.56, 14.12, 20.39], [-0.0, 2.41, 20.31], [3.0, 4.79, 20.19], [1.48, 3.66, 20.64], [1.29, 0.82, 20.19], [4.22, 3.13, 20.35], [0.3, 5.25, 30.88], [2.18, 9.31, 30.86], [3.41, 7.69, 30.97], [-2.42, 5.7, 30.91], [0.54, 8.04, 30.91], [3.42, 7.68, 28.9], [-2.53, 5.62, 28.86], [0.64, 8.12, 28.86], [-0.94, 6.87, 28.89], [-1.18, 4.08, 28.79], [1.77, 6.4, 28.79], [0.3, 5.25, 26.68], [2.18, 9.31, 26.65], [3.42, 7.68, 26.7], [-2.42, 5.7, 26.69], [0.54, 8.04, 26.69], [3.43, 7.69, 24.56], [-2.52, 5.62, 24.55], [0.65, 8.12, 24.59], [-0.93, 6.87, 24.63], [-1.17, 4.09, 24.54], [1.78, 6.41, 24.57], [0.33, 5.3, 22.45], [2.18, 9.26, 22.37], [3.41, 7.68, 22.38], [-2.45, 5.7, 22.47], [0.58, 8.09, 22.57], [3.44, 7.65, 20.07], [-2.44, 5.68, 20.32], [0.44, 7.99, 19.87], [-0.92, 6.88, 20.71], [-1.19, 4.07, 20.42], [1.8, 6.49, 20.48], [-2.17, 8.5, 30.88], [-0.29, 12.57, 30.86], [0.94, 10.94, 30.97], [-4.89, 8.95, 30.91], [-1.93, 11.29, 30.91], [0.94, 10.93, 28.9], [-5.0, 8.87, 28.86], [-1.83, 11.37, 28.86], [-3.41, 10.12, 28.89], [-3.65, 7.33, 28.79], [-0.71, 9.65, 28.79], [-2.17, 8.5, 26.68], [-0.29, 12.56, 26.65], [0.94, 10.94, 26.7], [-4.89, 8.95, 26.69], [-1.93, 11.29, 26.69], [0.95, 10.94, 24.57], [-4.99, 8.88, 24.57], [-1.83, 11.37, 24.59], [-3.41, 10.13, 24.63], [-3.64, 7.34, 24.56], [-0.7, 9.66, 24.58], [-2.13, 8.5, 22.46], [-0.28, 12.56, 22.4], [0.95, 10.92, 22.43], [-4.93, 8.95, 22.47], [-1.9, 11.31, 22.49], [0.93, 10.96, 20.36], [-4.91, 8.91, 20.29], [-1.9, 11.31, 20.3], [-3.4, 10.1, 20.78], [-3.63, 7.35, 20.38], [-0.68, 9.66, 20.39]], "largest_force_eV_per_A": 0.071}, "run_times": ["structure search with the learned potential PET-MAD and D3 (171 atoms): 240 s on 16 vCPUs (AMD EPYC).", "r²SCAN+rVV10 relaxation of a slab in our DFT code, 5 runs (72 to 171 atoms): 132 to 1,086 s each on 16 vCPUs (AMD EPYC, Intel Xeon).", "r²SCAN+rVV10 single point of a slab in our DFT code, 2 runs (171 atoms): 174 to 280 s each on 60 vCPUs (AMD EPYC).", "r²SCAN+rVV10 single point of a slab in our DFT code, 3 runs (72 to 99 atoms): 79 to 86 s each on 16 vCPUs (AMD EPYC, Intel Xeon)."]}